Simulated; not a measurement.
{"formula": "Cu6Sn5", "space_group": "C2/c", "property": "relaxed structure and ground state", "method": {"name": "r²SCAN+D3", "program": "dft", "in_general": "The crystal is relaxed with density functional theory in a plane-wave PAW code, using r²SCAN+D3, with spin. That is r²SCAN, a meta-GGA functional, with the D3(BJ) correction for dispersion forces. DFT starts from a learned potential's guess (PET-MAD or PET-OMat) where that lies near the starting structure, and from the starting structure too where the guess goes far. A few collinear magnetic orders are tried wherever a moment survives, and the relaxation keeps the starting symmetry unless such an order lowers it. All this is at 0 K, for perfectly ordered crystals, without zero-point energy, spin–orbit coupling or a Hubbard U. D3 adds an attraction between pairs of atoms, whose strength goes by their elements and their numbers of neighbours. It is used with Becke–Johnson damping and without its three-body term. D4 has one, but its pair terms differ too, since they depend on charges and have other fitted numbers. In the binding between layers, chains or molecules, that difference outweighed the triples in about half of 38 crystals that we compared. For some elements the pairs' strength can change abruptly with the number of neighbours, which put steps of up to 75 meV per atom in the energies of their measured crystals as we scaled the cells. Such steps turned up with Cr, Mn, Fe, Co, Ni, Ge, Mo, Tc, Ru, Pd, In, Sn, W, Re, Tl and Pb, though seldom with some of them.", "caveats": ["Grey tin, the reference for Sn, really lies about 0.02 eV per atom below white tin, the metal (Mehl et al., arXiv:2010.07168), and r²SCAN makes that 0.13. So a metal's formation energy can be about 0.1 eV too high for each Sn atom, as our fit to measured intermetallics also finds, with a wide scatter. That changes its energy above competing phases only as far as elemental Sn is one of those competing phases."]}, "notes": ["Grey tin, the reference for Sn, really lies about 0.02 eV per atom below white tin, the metal (Mehl et al., arXiv:2010.07168), and r²SCAN makes that 0.13. So a metal's formation energy can be about 0.1 eV too high for each Sn atom, as our fit to measured intermetallics also finds, with a wide scatter. That changes its energy above competing phases only as far as elemental Sn is one of those competing phases.", "The dispersion term of r²SCAN+D3 can change abruptly with an atom's number of neighbours. As we scaled measured crystals' cells, this put steps of up to 6 meV per atom in the energies of some with Sn. We didn't check this crystal or its elements' references for such a step. One could make its cell and energy wrong."], "values": {"volume_Å3_per_atom": 17.28, "density_g_per_cm3": 8.52, "formation_energy_eV_per_atom": 0.013, "band_gap_eV": 0.0, "magnetic_order": "none"}, "structure": {"cell": {"a": 10.907, "b": 7.223, "c": 9.759, "beta": 98.59}, "sites": [["Cu", "4a", 0, 0, 0], ["Cu", "4e", 0, 0.161, 0.25], ["Cu", "8f", 0.1014, 0.4744, 0.2033], ["Cu", "8f", 0.1938, 0.0045, 0.8911], ["Sn", "4e", 0, 0.8004, 0.25], ["Sn", "8f", 0.1081, 0.3374, 0.4709], ["Sn", "8f", 0.214, 0.1554, 0.1427]], "relaxed_in": "r²SCAN+D3", "starting_structure": "a measured one from the Crystallography Open Database", "before_relaxation": {"space_group": "C2/c", "cell": {"a": 11.036, "b": 7.288, "c": 9.841, "beta": 98.81}, "sites": [["Cu", "4a", 0, 0, 0], ["Cu", "4e", 0, 0.1667, 0.25], ["Cu", "8f", 0.1, 0.4862, 0.2], ["Cu", "8f", 0.1959, 0.0069, 0.8917], ["Sn", "4e", 0, 0.8057, 0.25], ["Sn", "8f", 0.1083, 0.3472, 0.4666], ["Sn", "8f", 0.2116, 0.1667, 0.1442]]}}, "measured": ["Measured at an unlisted temperature: a = 11.036 Å, b = 7.288 Å, c = 9.841 Å and β = 98.81° (Larsson et al., Acta Crystallographica B, 1994; COD 2101211). The relaxed volume is 2.8% smaller. In the measured cell, the relaxed fractional coordinates put every atom within 0.10 Å of its measured place."], "notes_on_the_results": {"notes": ["Relaxed Cu₆Sn₅: space group C2/c, 22 atoms in the primitive cell, 17.28 Å³ per atom, 8.52 g/cm³", "Neighbours: Cu1 has 4 Cu (2 at 2.50 and 2 at 2.70 Å) and 6 Sn (2 at 2.74, 2 at 2.77 and 2 at 2.83 Å). Cu2 has 6 Cu (2 at 2.59, 2 at 2.63 and 2 at 2.70 Å) and 5 Sn (1 at 2.60, 2 at 2.63 and 2 at 2.70 Å). Cu3 and Cu4 have 3 Cu at 2.50 to 2.63 Å and 6 Sn at 2.66 to 2.82 Å. Sn1 has 7 Cu at 2.60 to 2.83 Å and 4 Sn (2 at 3.28 and 2 at 3.31 Å). Sn2 and Sn3 have 7 Cu at 2.63 to 2.82 Å and 3 Sn at 3.28 to 3.31 Å.", "Formation energy: 0.013 eV per atom, from fcc Cu (space group Fm-3m) and grey Sn (space group Fd-3m).", "Magnetism: no moments. No lower state came from starting with parallel spins.", "Band gap (r²SCAN+D3): none, so it is a metal. The density of states at the Fermi level, averaged over about 0.1 eV, is 0.31 per eV per atom."]}, "run_times": {"this_calculation": ["The learned potential PET-MAD, first guess at the structure, which DFT may not use (22 atoms): 21 s on 4 vCPUs (Intel Xeon).", "r²SCAN+D3 single point, 5 runs (22 atoms): from 11 s (30 k-points, spin-polarised) to 38 s (256 k-points) on 16 vCPUs, summing to 89 s.", "r²SCAN+D3 relaxation, 2 runs (22 atoms): 24 s (100 k-points, 5 steps) and 28 s (256 k-points, 4 steps) on 16 vCPUs.", "r²SCAN+D3 single point with band energies (22 atoms, 120 k-points, bands at 182 k-points): 30 s on 16 vCPUs (AMD EPYC).", "s-dftd3, D3 dispersion energies at several volumes (22 atoms): 2 s on 4 vCPUs (AMD EPYC).", "Together these used 47 vCPU-minutes."]}}